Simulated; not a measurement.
{"formula": "CaEuI4", "space_group": "P2/m", "property": "band gap", "method": {"name": "HSE06, without phonons or spin–orbit coupling, but for the values that name the coupling", "program": "our DFT code", "known_error": "In our tests on three rock-salt chalcogenides of divalent europium, HSE06's gap was 1 to 1.5 eV narrower than the measured one, and we have no test on its other compounds."}, "notes": ["With divalent europium this gap depends on the code: VASP's is usually about 0.3 eV narrower than our DFT code's.", "That is with the moments along c, and is only an estimate, since a magnet's band edges may be other states in the two methods.", "The remaining notes are on the crystal's structure and ground state.", "r²SCAN can make the volume of a compound of divalent Eu 5% too small.", "r²SCAN puts europium's filled 4f states too high, so the real gap may be much wider than r²SCAN's.", "r²SCAN+rVV10 can choose the wrong magnetic order, or give one to a crystal that really has none."], "caution": "The crystal's structure or ground state is in some doubt; see the notes after the results.", "values": {"band_gap_eV": 3.07, "gap_type": "direct", "valence_top_at": "Γ", "conduction_bottom_at": "Γ", "least_direct_gap_eV": 3.07, "band_gap_with_spin_orbit_eV": 2.79}, "structure": {"cell": {"a": 7.918, "b": 4.557, "c": 7.48, "beta": 110.5}, "sites": [["Ca", "1a", 0, 0, 0], ["Eu", "1e", 0.5, 0.5, 0], ["I", "2m", 0.2385, 0, 0.7426], ["I", "2n", 0.2421, 0.5, 0.2535]], "relaxed_in": "r²SCAN+rVV10", "starting_structure": "a calculated one from the Alexandria database"}, "ground_state": {"method": "r²SCAN+rVV10", "program": "our DFT code", "energy_above_hull_meV_per_atom": 10, "band_gap_eV": 1.03, "band_gap_with_spin_orbit_eV": 0.75, "magnetic_order": "ferromagnetic", "kind_of_order_is_decided_in_this_method": false}, "notes_on_the_results": {"notes": ["Both edges belong to the majority spin.", "The gap with spin–orbit coupling is HSE06's, less the 0.28 eV that the coupling takes from the gap in r²SCAN+rVV10 on this structure.", "The remaining notes are on the crystal's structure and ground state.", "The magnetic order is undecided, since the lowest states are too close to rank with confidence.", "The gap depends on the order: in r²SCAN+rVV10 and on the same k-points, another state, with opposed spins and no net moment, has a gap that is 0.10 eV wider."]}, "run_times": {"this_property": ["Our DFT code, HSE06 single point with band energies (6 atoms, 45 k-points, bands at 9 k-points, spin-polarised): 34 s on 16 vCPUs (Intel Xeon)."]}}